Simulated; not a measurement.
{"formula": "Ca10V6O25", "space_group": "P-6", "property": "piezoelectric response", "method": {"name": "r²SCAN, from the Berry phases and stresses of strained cells, the Born charges and the vibrations at Γ, at 0 K", "program": "dft", "known_error": "In our tests of r²SCAN on three crystals like wurtzite, d₃₃ was 2 to 20% from the measured one, and a soft crystal's coefficients, or those whose electrons' and atoms' parts largely cancel, can be much further off."}, "notes": ["The remaining notes are on the crystal's structure and ground state.", "In our tests on thirteen oxides of pentavalent V, the gap in r²SCAN was from 13% narrower than the measured one to 30% wider, and more often wider."], "caution": "Some of these results are doubtful; see the notes after them.", "structure": {"cell": {"a": 9.944, "c": 6.86}, "sites": [["Ca", "2g", 0, 0, 0.2448], ["Ca", "2h", "1/3", "2/3", 0.2512], ["Ca", "3j", 0.4591, 0.1013, 0], ["Ca", "3k", 0.3834, 0.3233, 0.5], ["V", "3j", 0.0862, 0.72, 0], ["V", "3k", 0.0264, 0.3044, 0.5], ["O", "1e", "2/3", "1/3", 0], ["O", "3j", 0.0241, 0.8504, 0], ["O", "3j", 0.19, 0.4749, 0], ["O", "3k", 0.076, 0.8802, 0.5], ["O", "3k", 0.1582, 0.4981, 0.5], ["O", "6l", 0.0215, 0.6002, 0.1979], ["O", "6l", 0.3436, 0.097, 0.3069]], "relaxed_in": "r²SCAN", "starting_structure": "a calculated one from the Materials Project"}, "values": {"largest_longitudinal_e_C_per_m2": null, "largest_longitudinal_d_pC_per_N": null, "largest_shear_d_pC_per_N": null, "size_of_hydrostatic_d_pC_per_N": null, "largest_longitudinal_g_mV_m_per_N": null, "largest_thickness_coupling_k2_percent": null, "largest_shear_thickness_coupling_k2_percent": null, "largest_clamped_film_e31f_C_per_m2": null, "largest_harvesting_figure_GPa": null, "e_C_per_m2": null, "d_pC_per_N": null}, "ground_state": {"method": "r²SCAN", "program": "dft", "energy_above_hull_meV_per_atom": 0, "magnetic_order": "none"}, "notes_on_the_results": {"notes": ["No reliable coefficients were found. The lowest vibration at Γ has a frequency of 21i cm⁻¹, which is within its error of zero, so the calculation can't tell whether the crystal would distort. That vibration's kinetic energy is 66% O and 27% Ca.", "The remaining notes are on the crystal's structure and ground state.", "The crystal's relaxation began in space group P3 with 41 atoms in the primitive cell, and ended within 0.03 Å of the higher symmetry of space group P-6.", "Learned potentials relaxed some other structures of this formula and put them higher, and DFT didn't calculate them, so one may still be lower."]}, "run_times": {"this_property": ["r²SCAN DFPT Γ-point phonons, permittivity and Born charges with their ground state (41 atoms, 36 k-points, further k-points of its own for the field's response): 10 s on one H100 GPU."]}}